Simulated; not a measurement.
{"formula": "Sr4SbBr5", "space_group": "Immm", "property": "orbital make-up of the electronic states", "method": {"name": "r²SCAN+rVV10, with Löwdin's projections of the states", "program": "our DFT code", "known_error": "In our tests on 61 crystals, our DFT code and VASP agreed within 0.05 eV on a centre and 1 point on a share nine times in ten, but another choice of orbitals often changes a share by 10 to 60% of itself, and typically moves a centre by 0.1 eV, or by 0.3 for an early metal's d and 0.7 for a metal's p."}, "notes": ["Our DFT code projects the states on free atoms' orbitals, made orthogonal by Löwdin's method, and our own script averages over energy, so counts and shares are approximate.", "A shell's centre is the mean energy of the middle 80% of its filled states, over all its element's atoms, and its marks are the means around their 10% and 90% points. Its count includes its share of the bonds, so a formally empty shell has one too.", "Energies are from the valence-band top, and states are counted down to −17 eV. A shell may have gaps between its marks, so its centre is a mean and needn't be a level. Weight in a distant band can pull a mark far out, and the centre too.", "The shares of the highest filled and the lowest empty state are means over any states that are degenerate with them. Those within 0.3 eV can differ, since a flatter band nearby can outweigh that state.", "The rest of the states lies in shells that aren't named, such as most elements' outer s, or in no orbital, as between the atoms. Most metals' empty p shells aren't projected on, so their neighbours' counts and shares take in part of that weight.", "The empty d shell of Sr is projected on for the shares, and not for the counts.", "The d shell of Sr is wide enough to take in part of the neighbours' states, so its weight in the filled states can be too high.", "These states are calculated without spin–orbit coupling, which would split Br 4p and Sb 5p.", "The remaining notes are on the crystal's structure and ground state.", "The gap of a halide in r²SCAN+rVV10 is typically 25 to 35% too narrow, by our tests."], "structure": {"cell": {"a": 4.726, "b": 8.473, "c": 17.831}, "sites": [["Sr", "4g", 0, 0.2478, 0], ["Sr", "4i", 0, 0, 0.3149], ["Sb", "2c", 0.5, 0.5, 0], ["Br", "2b", 0, 0.5, 0.5], ["Br", "8l", 0, 0.2493, 0.1724]], "relaxed_in": "r²SCAN+rVV10", "starting_structure": "a calculated one from the Alexandria database"}, "values": {"filled_shells": {"Sb 5s": {"electrons_per_atom": 1.8, "centre_eV": -7.68, "lower_mark_eV": -7.8, "upper_mark_eV": -7.3}, "Sb 5p": {"electrons_per_atom": 5.1, "centre_eV": -0.68, "lower_mark_eV": -1.2, "upper_mark_eV": -0.3}, "Br 4p": {"electrons_per_atom": 5.8, "centre_eV": -4.1, "lower_mark_eV": -4.8, "upper_mark_eV": -3.4}}, "shares_within_0.3_eV_of_the_valence_band_top_percent": {"Sb 5p": 67, "Sr 4d": 28, "Br 4p": 3, "the rest": 3}, "shares_within_0.3_eV_of_the_conduction_band_bottom_percent": {"Sr 4d": 73, "Sb 5p": 2, "Sb 5s": 2, "Br 4p": 2, "the rest": 22}, "shares_of_the_highest_filled_state_percent": {"Sb 5p": 71, "Sr 4d": 23, "Br 4p": 4, "the rest": 2}, "shares_of_the_lowest_empty_state_percent": {"Sr 4d": 62, "Sb 5s": 3, "Br 4p": 1, "the rest": 33}}, "ground_state": {"method": "r²SCAN+rVV10", "program": "our DFT code", "energy_above_hull_meV_per_atom": 31, "magnetic_order": "none"}, "notes_on_the_results": {"notes": ["The remaining notes are on the crystal's structure and ground state.", "The crystal's relaxation began in space group C2/m with 10 atoms in the primitive cell, and ended within 0.03 Å of the higher symmetry of space group Immm."]}, "run_times": {"this_property": ["Our DFT code, r²SCAN+rVV10 single point with density of states, 2 runs (10 atoms, 144 k-points, 1,152-point k-mesh for the density of states): 35 to 67 s each on 16 vCPUs.", "Of these, the runs added for the analysis of the shells (methods run: r²SCAN+rVV10) used 9.3 vCPU-minutes.", "Of these, the runs added for the analysis of the band edges (methods run: r²SCAN+rVV10) used 18 vCPU-minutes.", "A calculation may also rest on runs that weren't added for it."]}}